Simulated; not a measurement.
{"formula": "FeNi15Al4", "space_group": "P4/mmm", "property": "magnetic ground state among collinear orders", "method": {"name": "r²SCAN", "program": "dft", "known_error": "On metals of V to Ni other than oxides and halides in our tests, it told rightly whether a magnet has a net moment or is an antiferromagnet in 82 of 96, made strong magnets' net moments 14% too large on average, and gave moments to 13 of 22 that have no magnetic order. Its competing phases and elements may have used any of our builds. Put on one zero, their energies agreed within 0.13 meV per atom in nine of ten, but about one magnetic run in fifty ended in another state."}, "notes": ["The moments are spins alone, and a site's is that within a sphere whose radius is about 0.4 of its atom's shortest bond.", "A label such as Ni1 counts that element's sites, in the structure's order.", "Moments that are too large can reverse the polarisation's sign, as they do in iron.", "In our tests r²SCAN made most magnetic metals' net moments too large, a few by over half. A weak moment can be several times too large, and even a large one may not be real."], "caution": "Some of these results are doubtful; see the notes after them.", "values": {"magnetic_order": "ferromagnetic", "kind_of_order_is_decided_in_this_method": true, "net_moment_μB_per_formula_unit": 8.94, "magnetisation_T": 0.48, "site_moments_μB": {"Fe": 3.2, "Ni1": 0.74, "Ni2": 0.36, "Ni3": 0.39, "Ni4": 0.36, "Ni5": 0.63, "Ni6": 0.35, "Al1": -0.04, "Al2": -0.03}, "spin_polarisation_at_fermi_level_percent": -54, "list_of_orders": [{"order": "parallel spins", "energy_meV_per_magnetic_atom": 0}, {"order": "spins opposed in none of the Fe–Fe pairs at 3.53 Å, none at 4.99 Å and half at 17.59 Å", "energy_meV_per_magnetic_atom": 6.0}, {"order": "spins opposed in none of the Fe–Fe pairs at 3.53 Å, none at 4.99 Å and all at 17.59 Å", "energy_meV_per_magnetic_atom": 10.3}, {"order": "parallel spins on Fe with Ni2 and Ni4 opposed", "energy_meV_per_magnetic_atom": 24}, {"order": "spins opposed in all of the Fe–Fe pairs at 3.53 Å, none at 4.99 Å and none at 17.59 Å", "energy_meV_per_magnetic_atom": 76}]}, "structure": {"cell": {"a": 3.527, "c": 17.592}, "sites": [["Fe", "1a", 0, 0, 0], ["Ni", "1c", 0.5, 0.5, 0], ["Ni", "2e", 0, 0.5, 0.5], ["Ni", "2h", 0.5, 0.5, 0.1996], ["Ni", "2h", 0.5, 0.5, 0.3997], ["Ni", "4i", 0, 0.5, 0.0984], ["Ni", "4i", 0, 0.5, 0.2997], ["Al", "2g", 0, 0, 0.2], ["Al", "2g", 0, 0, 0.4]], "relaxed_in": "r²SCAN", "starting_structure": "a calculated one from the Alexandria database"}, "ground_state": {"method": "r²SCAN", "program": "dft", "energy_above_hull_meV_per_atom": 0}, "notes_on_the_results": {"notes": ["By their coarse meshes of k-points, the list's energies can be several meV off.", "The polarisation is averaged over about 0.1 eV, and is negative since it favours the minority spin.", "This is the lowest state found from ten collinear starts. The list's distances and energies, per magnetic atom, are from rougher runs with fewer k-points, on the structure relaxed from parallel spins. With the two compared states relaxed and with the full k-points, the best other state of short period (spins opposed in none of the pairs at 3.53 Å, none at 4.99 Å and all at 17.59 Å) lies 11.2 meV per magnetic atom higher. An order that turns over less often, as with two layers up and two down, or unevenly, as with one spin in four, lies closer to parallel spins, at +6.0 meV per magnetic atom in the rougher runs, but isn't counted as the best other state. The list leaves out further states, from +69 up. The atoms that count as magnetic here are all of the Fe and 1/3 of the Ni."]}}